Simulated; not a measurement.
{"formula": "Ir2ZrIn", "space_group": "Pmmm", "property": "orbital make-up of the electronic states", "method": {"name": "r²SCAN, with Löwdin's projections of the states", "program": "our DFT code", "known_error": "In our tests on 61 crystals, our DFT code and VASP agreed within 0.05 eV on a centre and 1 point on a share nine times in ten, but another choice of orbitals often changes a share by 10 to 60% of itself, and typically moves a centre by 0.1 eV, or by 0.3 for an early metal's d and 0.7 for a metal's p."}, "notes": ["Our DFT code projects the states on free atoms' orbitals, made orthogonal by Löwdin's method, and our own script averages over energy, so counts and shares are approximate.", "A shell's centre is the mean energy of the middle 80% of its filled states, over all its element's atoms, and its marks are the means around their 10% and 90% points. Its count includes its share of the bonds, so a formally empty shell has one too.", "Energies are from the Fermi level, and states are counted down to −12 eV, or −17 for Zr 4d, In 5s and In 5p. A shell may have gaps between its marks, so its centre is a mean and needn't be a level. Weight in a distant band can pull a mark far out, and the centre too.", "Densities of states are of both spins, and are converged to about 5%, except beside narrow peaks and in dips. Those at the Fermi level are averaged over about 0.1 eV, so beside a steep edge they take in its tail.", "The rest of the states lies in shells that aren't named, such as most elements' outer s, or in no orbital, as between the atoms. Most metals' empty p shells aren't projected on, so their neighbours' counts and shares take in part of that weight.", "These states are calculated without spin–orbit coupling, which would split In 5p and Ir 5d."], "caution": "The crystal's structure or ground state is in some doubt; see the notes after the results.", "values": {"filled_shells": {"Ir 5d": {"electrons_per_atom": 8.0, "centre_eV": -3.11, "lower_mark_eV": -4.9, "upper_mark_eV": -1.5}, "Zr 4d": {"electrons_per_atom": 2.9, "centre_eV": -3.51, "lower_mark_eV": -5.5, "upper_mark_eV": -1.3}, "In 5s": {"electrons_per_atom": 1.1, "centre_eV": -7.12, "lower_mark_eV": -9.6, "upper_mark_eV": -2.6}, "In 5p": {"electrons_per_atom": 2.2, "centre_eV": -4.43, "lower_mark_eV": -7.9, "upper_mark_eV": -1.3}}, "states_at_the_fermi_level_per_eV_per_atom": 0.24, "mean_states_per_eV_per_atom_in_ranges_from_the_fermi_level": {"−1.5 to 0 eV": 0.39, "−0.3 to 0 eV": 0.24, "0 to 0.3 eV": 0.27, "0 to 1.5 eV": 0.64}, "shares_at_the_fermi_level_percent": {"Ir 5d": 45, "Zr 4d": 26, "In 5p": 14, "In 5s": 3, "the rest": 11}, "states_at_the_fermi_level_per_eV_per_atom_of_its_element": {"Ir 5d": 0.22, "Zr 4d": 0.26, "In 5s": 0.029, "In 5p": 0.14}}, "structure": {"cell": {"a": 3.117, "b": 3.627, "c": 6.102}, "sites": [["Ir", "2q", 0, 0, 0.2477], ["Zr", "1f", 0.5, 0.5, 0], ["In", "1h", 0.5, 0.5, 0.5]], "relaxed_in": "r²SCAN", "starting_structure": "a calculated one from the Alexandria database"}, "ground_state": {"method": "r²SCAN", "program": "our DFT code", "energy_above_hull_meV_per_atom": 67, "magnetic_order": "none"}, "notes_on_the_results": {"notes": ["Within 1.5 eV of the Fermi level the density of states, per eV and atom and averaged over about 0.1 eV, is highest (1.01) at +0.85 eV. Within 1.5 eV of the Fermi level it is lowest (0.24) at −0.05 eV.", "The remaining notes are on the crystal's structure and ground state.", "The crystal lies 67 meV per atom above another structure of this formula, one from OQMD in space group I4/mmm."]}, "run_times": {"this_property": ["Our DFT code, r²SCAN single point with density of states (4 atoms, 660 k-points, 4,158-point k-mesh for the density of states): 48 s on 4 vCPUs (Intel Xeon)."]}}